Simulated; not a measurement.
{"material": "amorphous Al₄₀B₂₉Si₂₆Zr₅ oxide", "family": "silicate glasses and oxynitrides", "design": {"base": "Al", "second": "Si", "second_percent": 26, "third": "Zr", "third_percent": 5, "fourth": "B", "fourth_percent": 29, "nitrogen": 0}, "nominal_atomic_percent": {"Al": 15.07, "B": 10.92, "O": 62.34, "Si": 9.79, "Zr": 1.88}, "method": "One cell of this glass, which learned potentials quenched from the melt and DFT then relaxed. One cell's values scatter about the glass's. Springs kept the hot anions from pairing. So fast a quench leaves more disorder than a real glass has, and the composition may really crystallise or unmix. VASP then calculated the cells in r²SCAN+rVV10 at one k-point, without spin. A cell counts as relaxed if no force is over 0.15 eV/Å. A learned potential proposes how the ions follow a strain or a field, and directions in which it slides are pinned. That can leave one cell's modulus a fifth too high. The moduli are Voigt's averages, an upper bound. Neighbours are counted within 1.32 times the cation's usual distance to its three nearest anions, and their means are over the cations. The mean bond length averages each kind of bond's median. The formation energy is from the elements' crystals and molecules, whose runs had their own cutoff and k-meshes, with no correction. The electrons' responses are plain r²SCAN's. The spectrum is of independent electrons on a finer mesh, with the empty bands raised by HSE06's shift. Tauc's line is fitted where α is 30,000 to 100,000 per cm, and no gap is given where it ends well below the cells' lowest transitions. The index is at 633 nm, from ε∞ in a finite field, with that spectrum's dispersion.", "check_against_measurements": {"summary": "Against measurements on dense films and bulk glasses of oxides and oxynitrides, this method's mean error, and its root-mean-square error in a change, were: density 1% low and 5% (45 cases); Young's modulus 18% low and 21% (29 cases); index 1% high and 3% (34 cases); dielectric constant κ 3% low and 37% (76 cases); Tauc gap 13% low and 23% (31 cases, and 1 with no value). Over amorphous materials of all sorts, they were 1% high and 2% for 50 bond lengths, and 1% high and 13% for 53 coordination numbers. No formation energy or thermal conductivity was compared.", "properties": {"density": {"bar": "met", "least_change_taken_as_resolved": "12%"}, "Young's modulus": {"bar": "missed, with an error in a change of 21% (23% among films), against a bar of 11% and 64% for predicting no change", "least_change_taken_as_resolved": "26%"}, "refractive index": {"bar": "missed, with an error in a change of 4.1% among films, against a bar of 3.5% and 19% for predicting no change", "least_change_taken_as_resolved": "7%"}, "dielectric constant κ": {"bar": "missed, with an error in a change of 37% (45% among films), against a bar of 15% and 90% for predicting no change", "least_change_taken_as_resolved": "57%"}, "Tauc gap": {"bar": "missed, with an error in a change of 23%, against a bar of 9% and 39% for predicting no change", "least_change_taken_as_resolved": "26%"}, "mean bond length": {"bar": "missed, with an error in a change of 2.7% among films, against a bar of 2% and 22% for predicting no change", "least_change_taken_as_resolved": "4%"}, "mean coordination number": {"bar": "missed, with an error in a change of 13% (15% among films), against a bar of 10% and 69% for predicting no change", "least_change_taken_as_resolved": "17%"}}}, "atoms_in_the_cell": {"Al": 15, "B": 11, "O": 61, "Si": 9, "Zr": 2}, "density_g_per_cm3": 2.681, "youngs_modulus_gpa": 75.389, "mean_coordination": 4.054, "mean_bond_length_angstrom": 1.695, "formation_energy_ev_per_atom": -2.96, "static_dielectric_constant": 6.162, "refractive_index": 1.585, "tauc_gap_ev": 6.119, "bulk_modulus_gpa": 51.713, "shear_modulus_gpa": 29.987, "electronic_dielectric_constant": 2.478, "hse06_gap_between_levels_at_gamma_ev": 5.613, "failures": [], "structure_from_the_learned_potential": {"cubic_cell_side_angstrom": 10.636, "positions_angstrom": {"Al": [[2.943, 1.822, 2.681], [8.471, 7.073, 1.866], [7.726, 1.378, 1.263], [1.212, 10.489, 8.684], [8.663, 5.852, 9.603], [3.219, 1.326, 9.88], [2.95, 1.725, 6.833], [7.539, 6.93, 6.944], [1.063, 0.63, 4.104], [9.089, 4.439, 2.379], [8.54, 10.129, 3.141], [5.131, 10.184, 8.168], [6.216, 9.0, 1.592], [10.015, 6.396, 4.821], [0.256, 7.884, 10.538]], "B": [[9.995, 4.51, 7.297], [0.286, 3.867, 0.039], [2.707, 9.481, 6.685], [7.985, 8.569, 5.53], [5.999, 6.878, 3.228], [5.406, 1.738, 9.969], [10.295, 2.366, 8.642], [2.473, 5.359, 3.543], [9.35, 2.044, 3.841], [5.932, 1.234, 6.282], [10.573, 9.106, 2.317]], "O": [[2.165, 1.463, 8.425], [2.316, 10.24, 10.049], [10.141, 1.468, 4.805], [1.797, 1.281, 5.615], [4.482, 2.134, 3.357], [7.996, 9.809, 9.051], [7.095, 10.438, 2.029], [6.556, 1.899, 10.63], [8.782, 7.343, 5.714], [4.868, 0.412, 9.704], [6.558, 1.413, 5.072], [5.633, 8.641, 8.737], [9.681, 5.31, 8.303], [10.629, 10.127, 3.197], [2.389, 3.564, 6.561], [1.352, 4.854, 4.104], [0.628, 7.599, 4.743], [1.517, 9.493, 7.306], [10.337, 2.88, 9.87], [2.919, 6.603, 3.933], [4.512, 9.134, 1.483], [3.714, 10.385, 7.087], [5.98, 3.924, 4.556], [6.267, 0.591, 7.354], [2.074, 6.257, 6.441], [1.411, 2.313, 3.347], [2.98, 8.626, 5.646], [6.939, 8.485, 6.389], [4.444, 2.632, 9.629], [1.522, 4.293, 10.268], [8.297, 9.541, 4.707], [7.072, 8.17, 0.306], [10.268, 3.103, 7.457], [1.471, 6.946, 9.801], [6.923, 7.824, 2.802], [5.405, 4.204, 1.136], [4.398, 5.166, 6.197], [7.653, 5.486, 1.669], [0.924, 8.634, 1.47], [7.831, 7.171, 8.676], [7.879, 3.158, 1.612], [3.505, 5.917, 0.379], [6.022, 6.483, 4.514], [3.156, 5.254, 8.539], [3.219, 4.618, 2.633], [6.949, 5.354, 6.641], [9.391, 6.079, 3.192], [10.308, 4.323, 1.119], [9.475, 3.405, 3.791], [5.089, 6.497, 2.311], [2.989, 1.354, 1.014], [7.473, 4.638, 9.932], [9.265, 8.693, 2.155], [9.076, 0.636, 0.374], [9.454, 6.886, 0.223], [8.67, 1.272, 2.974], [10.175, 4.907, 5.984], [4.671, 2.044, 6.128], [10.512, 9.398, 9.619], [2.533, 0.066, 3.178], [10.168, 0.923, 8.572]], "Si": [[7.082, 8.487, 9.365], [5.375, 2.447, 4.591], [6.98, 4.243, 0.764], [2.998, 5.049, 6.966], [9.302, 10.529, 9.645], [5.837, 5.222, 5.51], [2.125, 7.314, 5.197], [2.373, 5.625, 9.901], [4.311, 5.284, 1.604]], "Zr": [[0.747, 3.211, 5.119], [2.778, 9.866, 1.354]]}}, "structure_relaxed_by_dft": {"cubic_cell_side_angstrom": 10.622, "positions_angstrom": {"Al": [[2.919, 1.834, 2.663], [8.457, 7.066, 1.864], [7.722, 1.376, 1.273], [1.196, 10.477, 8.666], [8.652, 5.847, 9.588], [3.202, 1.33, 9.857], [2.941, 1.733, 6.823], [7.548, 6.911, 6.934], [1.056, 0.629, 4.099], [9.081, 4.438, 2.383], [8.534, 10.123, 3.145], [5.116, 10.162, 8.165], [6.209, 8.991, 1.605], [10.016, 6.39, 4.811], [0.254, 7.872, 10.516]], "B": [[9.988, 4.52, 7.289], [0.301, 3.865, 0.051], [2.697, 9.475, 6.674], [7.981, 8.565, 5.531], [6.001, 6.861, 3.231], [5.398, 1.741, 9.957], [10.286, 2.368, 8.628], [2.466, 5.353, 3.528], [9.327, 2.049, 3.849], [5.924, 1.206, 6.272], [10.556, 9.093, 2.314]], "O": [[2.141, 1.474, 8.409], [2.305, 10.229, 10.024], [10.124, 1.471, 4.813], [1.802, 1.285, 5.599], [4.457, 2.131, 3.356], [7.969, 9.79, 9.04], [7.085, 10.43, 2.035], [6.548, 1.894, 0.004], [8.787, 7.332, 5.713], [4.851, 0.411, 9.694], [6.538, 1.372, 5.048], [5.6, 8.613, 8.733], [9.686, 5.319, 8.3], [10.608, 10.118, 3.194], [2.387, 3.565, 6.544], [1.338, 4.86, 4.09], [0.635, 7.604, 4.719], [1.496, 9.487, 7.279], [10.341, 2.883, 9.855], [2.921, 6.597, 3.92], [4.509, 9.127, 1.5], [3.699, 10.382, 7.092], [6.002, 3.894, 4.556], [6.255, 0.585, 7.357], [2.081, 6.255, 6.426], [1.389, 2.318, 3.336], [2.986, 8.623, 5.633], [6.925, 8.461, 6.382], [4.436, 2.633, 9.6], [1.543, 4.288, 10.274], [8.304, 9.54, 4.716], [7.056, 8.156, 0.315], [10.255, 3.108, 7.443], [1.471, 6.935, 9.784], [6.925, 7.812, 2.804], [5.398, 4.184, 1.132], [4.404, 5.147, 6.175], [7.644, 5.477, 1.669], [0.917, 8.625, 1.457], [7.811, 7.157, 8.668], [7.873, 3.151, 1.621], [3.519, 5.925, 0.374], [6.033, 6.457, 4.513], [3.164, 5.246, 8.522], [3.21, 4.606, 2.618], [6.961, 5.33, 6.641], [9.386, 6.08, 3.186], [10.301, 4.315, 1.131], [9.441, 3.415, 3.807], [5.093, 6.477, 2.315], [2.969, 1.37, 0.998], [7.472, 4.626, 9.917], [9.245, 8.685, 2.154], [9.064, 0.63, 0.376], [9.44, 6.879, 0.222], [8.666, 1.274, 2.97], [10.165, 4.916, 5.974], [4.662, 2.037, 6.117], [10.489, 9.38, 9.602], [2.52, 0.078, 3.159], [10.144, 0.923, 8.559]], "Si": [[7.054, 8.464, 9.357], [5.364, 2.43, 4.583], [6.974, 4.23, 0.763], [3.007, 5.045, 6.95], [9.279, 10.511, 9.629], [5.85, 5.196, 5.505], [2.13, 7.311, 5.182], [2.386, 5.621, 9.886], [4.313, 5.273, 1.598]], "Zr": [[0.741, 3.213, 5.116], [2.774, 9.855, 1.342]]}}, "run_times": ["melt and quench on the learned potential PET-MAD-S 1.6 (with VASP's single points, to correct its pressure), 6 runs (98 to 101 atoms): 3,332 to 8,113 s each on 4 vCPUs (AMD EPYC, Intel Xeon).", "r²SCAN+rVV10 relaxation in VASP, 6 runs (98 to 101 atoms): 227 to 404 s each on 16 vCPUs (AMD EPYC).", "r²SCAN response to a field in VASP, 4 runs (98 to 101 atoms): 1,243 to 1,605 s each on 16 vCPUs (AMD EPYC).", "r²SCAN response to a field in VASP (again, by damped steps, as the Born charges had missed their sum rule), 2 runs (101 atoms): 1,270 to 1,883 s each on 16 vCPUs (AMD EPYC).", "r²SCAN+rVV10 force constants in VASP, 4 runs (98 to 101 atoms): 279 to 633 s each on 16 vCPUs (AMD EPYC).", "r²SCAN+rVV10 elastic constants in VASP, 6 runs (98 to 101 atoms): 620 to 1,215 s each on 16 vCPUs (AMD EPYC, Intel Xeon).", "HSE06 levels in VASP, 4 runs (98 to 101 atoms): 108 to 176 s each on 16 vCPUs (AMD EPYC).", "r²SCAN optical spectrum in VASP, 4 runs (98 to 101 atoms): 580 to 905 s each on 16 vCPUs (AMD EPYC)."]}